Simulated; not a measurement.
{"formula": "PrLuSe3", "space_group": "Cmcm", "property": "an insulator's optical gap, which is its quasiparticle gap less the exciton's binding", "method": {"name": "G₀W₀ with the Wannier–Mott model, starting from the crystal as relaxed in r²SCAN+rVV10", "program": "dft", "as_run": ["Optical gap by G₀W₀, with the Wannier–Mott model in place of the Bethe–Salpeter equation, in the DFT code, from r²SCAN's states on its structure from r²SCAN+rVV10. Spin–orbit coupling, phonons and the ions' screening are left out. G₀W₀'s gap includes the effect of the self-energy's off-diagonal terms."], "by_quantity": ["optical gap: G₀W₀ and the Wannier–Mott model, for the lowest exciton, which may be dark or indirect; estimated for the indirect exciton, with the direct one at 1.83 eV, and with the binding by the Wannier–Mott model"], "in_general": "The lowest singlet exciton's binding energy is taken off G₀W₀'s gap from r²SCAN. Spin–orbit coupling, phonons and the ions' screening are left out. The result missed 45 measured optical gaps above 3 eV by 0.4 eV on average, against HSE06's 0.8. It averaged 0.3 eV too low above 5 eV. Those tests extrapolated the basis, where this calculation takes the DFT code's correction for it, and their errors needn't hold where compact d or f levels form a band edge. None of these tests had the self-energy's off-diagonal terms. The DFT code calculates the quasiparticle levels and solves the equation. Our own scripts extrapolate both in k-points, apply the DFT code's correction for the incomplete basis and the effect of its off-diagonal terms, subtract the binding from the gap, and use the Wannier–Mott formula for an exciton that is too wide.", "caveats": ["No parameter was fitted to measurement, but r²SCAN is G₀W₀'s usual start here because it came nearest to measured gaps in tests, which may have included this crystal.", "Our PAW files hold the 4f electrons of Pr in the core, as those of a trivalent ion, so its 4f moments and levels are left out unless a method treats that shell by name."]}, "caution": "Some of these results are doubtful; see the notes after them.", "structure": {"cell": {"a": 4.02, "b": 13.026, "c": 9.926}, "sites": [["Pr", "4c", 0, 0.2522, 0.25], ["Lu", "4a", 0, 0, 0], ["Se", "4c", 0, 0.9163, 0.25], ["Se", "8f", 0, 0.3573, 0.5613]], "relaxed_in": "r²SCAN+rVV10", "starting_structure": "a measured one from the Crystallography Open Database"}, "values": {"optical_gap_by_G₀W₀_and_the_Wannier–Mott_model_in_eV": "1.36 (estimated for the indirect exciton, with the direct one at 1.83 eV, and with the binding by the Wannier–Mott model)", "energy_of_the_lowest_direct_exciton_by_G₀W₀_and_the_Wannier–Mott_model_in_eV": 1.83, "excess_of_the_least_direct_gap_over_the_band_gap_by_G₀W₀_before_the_exciton_in_eV": 0.48, "binding_energy_of_the_exciton_that_the_optical_gap_counts_in_eV": "0.06 (by the Wannier–Mott model)", "band_gap_by_G₀W₀_before_the_exciton_in_eV": 1.42, "is_found_to_have_a_dark_or_weak_lowest_exciton_with_no_bright_line_within_0.4_eV_(counted_as_no_if_its_brightness_isn't_calculated)": false}, "notes_on_the_results": {"notes": ["Optical gap by G₀W₀, with the Wannier–Mott model in place of the Bethe–Salpeter equation, in the DFT code, from r²SCAN's states on its structure from r²SCAN+rVV10. Spin–orbit coupling, phonons and the ions' screening are left out. G₀W₀'s gap includes the effect of the self-energy's off-diagonal terms.", "Band gap by G₀W₀: 1.42 eV, indirect, from Γ to the zone-boundary point k = (0, 1, 0). The least direct gap is 1.89 eV, at a point near k = (0, 0.67, 0). Here k is in the reciprocal axes of the conventional cell. The band gap includes +0.09 eV from the DFT code's correction for its incomplete basis, and −0.03 eV from the self-energy's off-diagonal terms, which let the bands mix. The exciton's binding energy is calculated without either.", "The exciton is too wide for the equation's k-meshes, so its binding there isn't settled. The Wannier–Mott model stands in, with r²SCAN's masses and an electronic permittivity of 7.80 by perturbation theory. It gives a binding energy of 0.06 eV. The exciton's brightness isn't calculated.", "Optical gap: 1.36 eV, with a numerical error of about 0.25 eV. That error's share from the basis isn't measured for this crystal, but is taken as 40% of G₀W₀'s correction for it, and at least 0.25 eV. The optical gap is an estimate of the indirect exciton's energy. Only the direct exciton is calculated, which lies at 1.83 eV, and the indirect one is taken to be bound as strongly. Light makes an indirect exciton only with a phonon, so absorption begins weakly.", "Where r²SCAN mixes Lu's filled 4f levels into the valence top, the off-diagonal terms can undo part of that and raise the top, though no second code has checked by how much. Any remark on the bands' order is for the states before they mix.", "The compact f levels of Lu converge very slowly with the basis in GW, so where they form a band edge, the gap rests on the DFT code's correction for that basis, and may be off by a few tenths of an eV. But its accuracy isn't established for Lu, where the error may be larger. The 4f electrons of Pr are held in the core, so this is the gap between the other bands, and any 4f level inside it is missed.", "The self-energy's off-diagonal terms, which G₀W₀ usually leaves out, are included here. They change its band gap by −0.03 eV, and that figure may be off by an amount that isn't measured for this crystal."], "on_the_method": {"caveats": ["The exciton is too wide for the equation's k-meshes, so its binding there isn't settled. The Wannier–Mott model stands in, with r²SCAN's masses and an electronic permittivity of 7.80 by perturbation theory. It gives a binding energy of 0.06 eV.", "The optical gap is an estimate of the indirect exciton's energy.", "The compact f levels of Lu converge very slowly with the basis in GW, so where they form a band edge, the gap rests on the DFT code's correction for that basis, and may be off by a few tenths of an eV. But its accuracy isn't established for Lu, where the error may be larger.", "The self-energy's off-diagonal terms, which G₀W₀ usually leaves out, are included here. They change its band gap by −0.03 eV, and that figure may be off by an amount that isn't measured for this crystal."], "uncertainty_of_the_calculation": {"optical gap": "0.25 eV"}}}, "run_times": {"this_calculation": ["G₀W₀@r²SCAN quasiparticle energies with their ground state, 2 runs (10 atoms, 674 bands, 100 eV screening cutoff): 58 s (48 k-points) and 82 s (24 k-points) on 16 vCPUs (AMD EPYC).", "G₀W₀@r²SCAN quasiparticle energies without the basis correction, with their ground state (10 atoms, 48 k-points, 674 bands, 100 eV screening cutoff): 3.4 min on 4 vCPUs (Intel Xeon).", "G₀W₀@r²SCAN quasiparticle energies with the basis correction, with their ground state (10 atoms, 48 k-points, 432 bands, 100 eV screening cutoff): 2.5 min on 4 vCPUs (Intel Xeon).", "G₀W₀@r²SCAN quasiparticle energies with the basis correction and off-diagonal terms, with their ground state (10 atoms, 48 k-points, 432 bands, 100 eV screening cutoff): 3.4 min on 4 vCPUs (Intel Xeon).", "r²SCAN+rVV10 single point with band energies (10 atoms, 96 k-points, bands at 11 k-points): 11 s on 4 vCPUs (AMD EPYC).", "r²SCAN single point, 2 runs (10 atoms): 7 s (48 k-points) and 28 s (162 k-points) on 4 vCPUs.", "r²SCAN single point with band energies (10 atoms, 96 k-points, bands at 100 k-points): 13 s on 16 vCPUs (Intel Xeon).", "r²SCAN single point with band energies, 4 runs (10 atoms): from 9 s (96 k-points, bands at 15 k-points) to 16 s (162 k-points, bands at 53 k-points) on 4 vCPUs (AMD EPYC), summing to 46 s.", "r²SCAN DFPT permittivity and Born charges with their ground state (10 atoms, 160 k-points, 1,680-point k-mesh for the field's response in a reduced basis): 21 min on 16 vCPUs (AMD EPYC).", "BSE@r²SCAN singlet and triplet excitons with their ground state and RPA screening, 4 runs (10 atoms, 6 valence and 3 conduction bands, 209 empty bands in the screening, 50 eV screening cutoff): from 41 s (24 k-points) to 4.9 min (147 k-points) on 16 vCPUs, summing to 7.7 min.", "Together these used 9.1 vCPU-hours."]}}